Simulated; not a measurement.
{"formula": "Rb2MgBrCl3", "space_group": "Immm", "property": "orbital make-up of the electronic states", "method": {"name": "r²SCAN+rVV10, with Löwdin's projections of the states", "program": "our DFT code", "known_error": "In our tests on 61 crystals, our DFT code and VASP agreed within 0.05 eV on a centre and 1 point on a share nine times in ten, but another choice of orbitals often changes a share by 10 to 60% of itself, and typically moves a centre by 0.1 eV, or by 0.3 for an early metal's d and 0.7 for a metal's p."}, "notes": ["Our DFT code projects the states on free atoms' orbitals, made orthogonal by Löwdin's method, and our own script averages over energy, so counts and shares are approximate.", "A shell's centre is the mean energy of the middle 80% of its filled states, over all its element's atoms, and its marks are the means around their 10% and 90% points. Its count includes its share of the bonds, so a formally empty shell has one too.", "Energies are from the valence-band top, and states are counted down to −17 eV. A shell may have gaps between its marks, so its centre is a mean and needn't be a level. Weight in a distant band can pull a mark far out, and the centre too.", "The shares of the highest filled and the lowest empty state are means over any states that are degenerate with them. Those within 0.3 eV can differ, since a flatter band nearby can outweigh that state.", "These states are calculated without spin–orbit coupling, which would split Br 4p and Rb 4p.", "The remaining notes are on the crystal's structure and ground state.", "The gap of a halide in r²SCAN+rVV10 is typically 25 to 35% too narrow, by our tests."], "caution": "Some of these results are doubtful; see the notes after them.", "structure": {"cell": {"a": 4.965, "b": 5.226, "c": 16.144}, "sites": [["Rb", "4i", 0, 0, 0.3546], ["Mg", "2a", 0, 0, 0], ["Br", "2d", 0.5, 0, 0.5], ["Cl", "2b", 0, 0.5, 0.5], ["Cl", "4i", 0, 0, 0.1553]], "relaxed_in": "r²SCAN+rVV10", "starting_structure": "a calculated one from the Alexandria database"}, "values": {"filled_shells": {"Rb 4p": {"electrons_per_atom": 6.0, "centre_eV": -8.83, "lower_mark_eV": -8.9, "upper_mark_eV": -8.8}, "Br 4p": {"electrons_per_atom": 5.8, "centre_eV": -1.23, "lower_mark_eV": -2.9, "upper_mark_eV": -0.2}, "Cl 3p": {"electrons_per_atom": 5.8, "centre_eV": -1.2, "lower_mark_eV": -2.6, "upper_mark_eV": -0.4}}, "shares_within_0.3_eV_of_the_valence_band_top_percent": {"Cl 3p": 59, "Br 4p": 40, "the rest": 1}, "shares_within_0.3_eV_of_the_conduction_band_bottom_percent": {"Cl 3p": 2, "Br 4p": 1, "the rest": 98}, "shares_of_the_highest_filled_state_percent": {"Br 4p": 55, "Cl 3p": 44, "the rest": 1}, "shares_of_the_lowest_empty_state_percent": {"the rest": 100}}, "ground_state": {"method": "r²SCAN+rVV10", "program": "our DFT code", "energy_above_hull_meV_per_atom": 40, "magnetic_order": "none"}, "notes_on_the_results": {"notes": ["The highest energy at which Rb 4p holds most of the states is −8.74 eV, and the next band begins 4.60 eV above that.", "The rest of the states lies in shells that aren't named, such as most elements' outer s, or in no orbital, as between the atoms. At the conduction-band bottom it is so large that the named shells are a poor description. Most metals' empty p shells aren't projected on, so their neighbours' counts and shares take in part of that weight."]}, "run_times": {"this_property": ["Our DFT code, r²SCAN+rVV10 single point with density of states (7 atoms, 6×6×6 k-mesh, 12×12×12 k-mesh for the density of states): 11 s on 16 vCPUs (AMD EPYC)."]}}